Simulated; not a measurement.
{"formula": "FePt5Ga2", "space_group": "Cmmm", "property": "altermagnetism and spin splitting", "method": {"name": "r²SCAN", "program": "dft", "known_error": "Its classing of a given order agreed with a second analysis for all 137 antiferromagnets in our tests, so it is as sure as the calculated order and structure."}, "notes": ["The values leave out spin–orbit coupling.", "The remaining notes are on the crystal's structure and ground state.", "r²SCAN puts the magnetic metals Cr, Fe and Co too low in energy beside many of their compounds, so one that has been made can seem unstable, most of all where that element is among its competing phases.", "r²SCAN can give a metal moments that are too large, or that the real one lacks, and can choose the wrong order."], "values": {"is_altermagnet": false, "largest_spin_moment_within_a_sphere_μB": 3.35}, "structure": {"cell": {"a": 7.575, "b": 7.924, "c": 3.914}, "sites": [["Fe", "2a", 0, 0, 0], ["Pt", "2b", 0.5, 0, 0], ["Pt", "4e", 0.25, 0.25, 0], ["Pt", "4h", 0.2222, 0, 0.5], ["Ga", "4j", 0, 0.2704, 0.5]], "relaxed_in": "r²SCAN", "starting_structure": "a calculated one, made by putting other elements into a structure from the Materials Project or the Crystallography Open Database and relaxing it with the learned potential PET-OMat"}, "ground_state": {"method": "r²SCAN", "program": "dft", "energy_above_hull_meV_per_atom": 17, "magnetic_order": "antiferromagnetic"}, "notes_on_the_results": {"notes": ["In the calculated order, spins are parallel out to 3.91 Å, and opposed in half of the Fe–Fe pairs at 5.48 Å and in half at 6.74 Å. The real crystal's pattern can be another.", "It isn't an altermagnet, since a translation takes one spin's atoms to the other's, which makes the two spins' bands the same at every k-point. None of the orders that were searched is one."]}}